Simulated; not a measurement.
{"formula": "Ag6BiF12", "space_group": "P-1", "property": "a calculation that gave no result", "of": {"calculation": "the phonons' Boltzmann equation", "settings": {"functional": "r2SCAN", "temperature": 300, "grain": 100}}, "method": {"name": "the phonons' Boltzmann equation, for the crystal as relaxed in r²SCAN", "program": "dft"}, "notes": ["The remaining notes are on the crystal's structure and ground state.", "r²SCAN can choose the wrong magnetic order, or give one to a crystal that really has none."], "caution": "Some of these results are doubtful; see the notes after them.", "structure": {"cell": {"a": 6.767, "b": 8.633, "c": 10.451, "alpha": 92.17, "beta": 90.08, "gamma": 106.97}, "sites": [["Ag", "2i", 0.0819, 0.4703, 0.3295], ["Ag", "2i", 0.0925, 0.9916, 0.838], ["Ag", "2i", 0.1887, 0.4027, 0.9823], ["Ag", "2i", 0.1938, 0.8712, 0.4791], ["Ag", "2i", 0.3554, 0.298, 0.6029], ["Ag", "2i", 0.3765, 0.7844, 0.1097], ["Bi", "2i", 0.4542, 0.2133, 0.2365], ["F", "2i", 0.0744, 0.3488, 0.5089], ["F", "2i", 0.0784, 0.5604, 0.143], ["F", "2i", 0.1107, 0.026, 0.612], ["F", "2i", 0.1237, 0.2449, 0.1677], ["F", "2i", 0.1857, 0.944, 0.1808], ["F", "2i", 0.2279, 0.7083, 0.6886], ["F", "2i", 0.2842, 0.2343, 0.8362], ["F", "2i", 0.3143, 0.7211, 0.3578], ["F", "2i", 0.3676, 0.935, 0.892], ["F", "2i", 0.4171, 0.0985, 0.4324], ["F", "2i", 0.44, 0.4305, 0.3469], ["F", "2i", 0.4648, 0.6327, 0.9321]], "relaxed_in": "r²SCAN", "starting_structure": "a calculated one from the Alexandria database"}, "ground_state": {"method": "r²SCAN", "program": "dft", "energy_above_hull_meV_per_atom": 30, "magnetic_order": "antiferromagnetic", "kind_of_order_is_decided_in_this_method": false}, "notes_on_the_results": {"notes": ["Those differ slightly, which adds to the error of any difference between the runs, and can by itself fail a check.", "The conductivity isn't settled, since the calculation of too many of the first displaced supercells failed.", "The remaining notes are on the crystal's structure and ground state.", "The crystal's relaxation began in space group R-3 with 19 atoms in the primitive cell, and didn't keep that symmetry.", "Against the structure on which the magnetic orders were first compared, the lowest one's relaxation strains the crystal by up to 2.0% and shifts atoms by up to 1.49 Å.", "The ground state's band edges weren't searched for again with spin–orbit coupling, so its gap with that may be too wide.", "Without a U, the gap in r²SCAN of a compound with moments on an open d shell can be several times too narrow."]}, "run_times": {"this_calculation": ["Drawing of randomly displaced supercells: 12 s on 4 vCPUs (AMD EPYC).", "r²SCAN single point, out of memory, 2 runs (380 atoms, 2×2×2 k-mesh, spin-polarised): 13 to 15 s each on 16 vCPUs (AMD EPYC).", "r²SCAN single point (228 atoms, 2×2×2 k-mesh, spin-polarised): 38 min on 32 vCPUs (Intel Xeon).", "r²SCAN single point (228 atoms, 2×2×2 k-mesh, spin-polarised): 8.1 min on 16 vCPUs (AMD EPYC).", "Together these used 23 vCPU-hours."]}}